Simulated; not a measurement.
{"material": "amorphous Si₄₁Na₃₂Al₂₇ oxide", "family": "silicate glasses and oxynitrides", "design": {"base": "Si", "second": "Al", "second_percent": 27, "third": "Na", "third_percent": 32, "fourth": null, "fourth_percent": 0, "nitrogen": 0}, "nominal_atomic_percent": {"Al": 11.32, "Na": 13.42, "O": 58.07, "Si": 17.19}, "method": "One cell of this glass, which learned potentials quenched from the melt and DFT then relaxed. One cell's values scatter about the glass's. Springs kept the hot anions from pairing. So fast a quench leaves more disorder than a real glass has, and the composition may really crystallise or unmix. VASP then calculated the cells in r²SCAN+rVV10 at one k-point, without spin. A cell counts as relaxed if no force is over 0.15 eV/Å. A learned potential proposes how the ions follow a strain or a field, and directions in which it slides are pinned. That can leave one cell's modulus a fifth too high. The moduli are Voigt's averages, an upper bound. Neighbours are counted within 1.32 times the cation's usual distance to its three nearest anions, and their means are over the cations. The mean bond length averages each kind of bond's median. The formation energy is from the elements' crystals and molecules, whose runs had their own cutoff and k-meshes, with no correction. The electrons' responses are plain r²SCAN's. The spectrum is of independent electrons on a finer mesh, with the empty bands raised by HSE06's shift. Tauc's line is fitted where α is 30,000 to 200,000 per cm, and no gap is given where it ends well below the cells' lowest transitions. The index is at 633 nm, from ε∞ in a finite field, with that spectrum's dispersion.", "check_against_measurements": {"summary": "Against measurements on dense films and bulk glasses of oxides and oxynitrides, this method's mean error, and its root-mean-square error in a change, were: density 1% low and 5% (45 cases); Young's modulus 18% low and 21% (29 cases); index 1% high and 3% (34 cases); dielectric constant κ 3% low and 37% (76 cases); Tauc gap 13% low and 23% (31 cases, and 1 with no value). Over amorphous materials of all sorts, they were 1% high and 2% for 50 bond lengths, and 1% high and 13% for 53 coordination numbers. No formation energy or thermal conductivity was compared.", "properties": {"density": {"bar": "met", "least_change_taken_as_resolved": "12%"}, "Young's modulus": {"bar": "missed, with an error in a change of 21% (23% among films), against a bar of 11% and 64% for predicting no change", "least_change_taken_as_resolved": "26%"}, "refractive index": {"bar": "missed, with an error in a change of 4.1% among films, against a bar of 3.5% and 19% for predicting no change", "least_change_taken_as_resolved": "7%"}, "dielectric constant κ": {"bar": "missed, with an error in a change of 37% (45% among films), against a bar of 15% and 90% for predicting no change", "least_change_taken_as_resolved": "45%"}, "Tauc gap": {"bar": "missed, with an error in a change of 23%, against a bar of 9% and 39% for predicting no change", "least_change_taken_as_resolved": "26%"}, "mean bond length": {"bar": "missed, with an error in a change of 2.7% among films, against a bar of 2% and 22% for predicting no change", "least_change_taken_as_resolved": "4%"}, "mean coordination number": {"bar": "missed, with an error in a change of 13% (15% among films), against a bar of 10% and 69% for predicting no change", "least_change_taken_as_resolved": "17%"}}}, "atoms_in_the_cell": {"Al": 11, "Na": 13, "O": 57, "Si": 17}, "density_g_per_cm3": 2.505, "youngs_modulus_gpa": 65.813, "mean_coordination": 4.366, "mean_bond_length_angstrom": 1.954, "formation_energy_ev_per_atom": -2.91, "static_dielectric_constant": 6.527, "refractive_index": 1.521, "tauc_gap_ev": 5.822, "bulk_modulus_gpa": 44.228, "shear_modulus_gpa": 26.283, "electronic_dielectric_constant": 2.285, "hse06_gap_between_levels_at_gamma_ev": 5.175, "failures": [], "structure_from_the_learned_potential": {"cubic_cell_side_angstrom": 10.994, "positions_angstrom": {"Al": [[2.355, 10.287, 2.891], [4.388, 5.12, 5.322], [8.055, 10.12, 9.786], [9.841, 1.062, 8.028], [4.794, 8.528, 1.638], [5.797, 3.12, 0.842], [2.604, 3.822, 0.692], [10.724, 5.625, 7.845], [1.504, 5.309, 2.716], [0.598, 1.972, 2.204], [6.59, 8.281, 8.141]], "Na": [[10.488, 10.423, 0.525], [2.559, 9.525, 8.931], [6.847, 6.659, 10.797], [8.36, 1.827, 2.842], [5.712, 7.715, 5.145], [2.262, 3.506, 8.458], [9.555, 7.472, 2.637], [3.562, 2.193, 3.419], [0.724, 7.845, 5.149], [10.578, 8.704, 8.195], [3.6, 0.848, 0.433], [9.571, 3.551, 10.8], [8.426, 10.201, 5.478]], "O": [[5.011, 6.86, 1.257], [9.915, 1.079, 6.254], [3.056, 8.769, 1.921], [2.162, 5.196, 10.595], [4.13, 10.937, 3.199], [6.056, 0.941, 6.896], [3.017, 4.006, 5.37], [2.123, 9.583, 4.495], [8.41, 3.789, 6.139], [9.63, 4.363, 8.446], [7.692, 3.319, 1.224], [1.462, 0.009, 10.262], [0.741, 9.427, 2.022], [6.053, 1.382, 0.625], [5.599, 8.726, 3.164], [1.125, 5.506, 4.401], [1.725, 7.919, 10.844], [1.181, 5.036, 7.054], [7.605, 8.221, 6.696], [7.723, 6.169, 5.21], [5.876, 4.396, 10.575], [2.034, 2.592, 10.497], [10.523, 1.629, 3.625], [1.941, 0.921, 2.378], [5.339, 9.4, 7.567], [8.156, 2.139, 8.188], [5.893, 4.231, 5.397], [8.098, 10.531, 0.519], [4.298, 4.72, 8.422], [5.481, 9.82, 0.687], [6.773, 0.048, 2.745], [5.594, 6.946, 8.683], [7.0, 4.532, 8.219], [3.601, 10.91, 6.356], [6.758, 0.149, 9.264], [7.65, 8.483, 9.493], [8.201, 5.972, 1.665], [7.958, 4.079, 3.656], [4.208, 6.431, 6.478], [4.605, 6.127, 3.897], [3.153, 5.162, 2.067], [5.935, 10.252, 5.129], [2.925, 6.998, 8.783], [4.064, 2.96, 1.14], [5.538, 2.485, 8.857], [9.39, 8.239, 4.749], [1.175, 3.688, 2.011], [0.93, 6.823, 2.08], [1.41, 0.867, 5.465], [0.417, 3.2, 5.48], [0.332, 6.563, 9.179], [10.81, 1.696, 0.621], [9.837, 6.73, 6.843], [1.32, 9.593, 7.009], [0.027, 1.922, 8.955], [5.848, 4.578, 2.212], [9.439, 10.588, 8.831]], "Si": [[4.651, 5.727, 2.347], [6.595, 1.392, 8.343], [2.073, 10.416, 5.884], [8.696, 7.34, 5.861], [5.661, 4.094, 9.044], [5.167, 10.603, 6.535], [0.873, 1.48, 10.305], [1.453, 4.437, 5.574], [1.78, 6.573, 9.897], [1.563, 8.177, 1.456], [7.425, 4.58, 5.107], [7.557, 4.637, 2.154], [6.609, 10.949, 1.056], [0.032, 1.659, 5.19], [8.333, 3.775, 7.738], [5.542, 10.282, 3.55], [4.237, 6.347, 8.078]]}}, "structure_relaxed_by_dft": {"cubic_cell_side_angstrom": 10.959, "positions_angstrom": {"Al": [[2.349, 10.262, 2.887], [4.375, 5.103, 5.298], [8.041, 10.072, 9.765], [9.815, 1.052, 8.002], [4.785, 8.494, 1.622], [5.78, 3.12, 0.844], [2.593, 3.815, 0.697], [10.681, 5.609, 7.829], [1.48, 5.294, 2.71], [0.585, 1.964, 2.19], [6.572, 8.249, 8.124]], "Na": [[10.456, 10.375, 0.501], [2.575, 9.497, 8.893], [6.839, 6.631, 10.745], [8.339, 1.811, 2.81], [5.698, 7.693, 5.134], [2.252, 3.48, 8.435], [9.542, 7.473, 2.615], [3.56, 2.204, 3.425], [0.727, 7.811, 5.141], [10.538, 8.666, 8.166], [3.586, 0.843, 0.467], [9.552, 3.518, 10.746], [8.394, 10.201, 5.39]], "O": [[4.985, 6.829, 1.229], [9.86, 1.074, 6.232], [3.054, 8.745, 1.918], [2.156, 5.183, 10.563], [4.121, 10.908, 3.182], [6.031, 0.939, 6.881], [3.004, 3.989, 5.336], [2.135, 9.533, 4.481], [8.397, 3.776, 6.123], [9.594, 4.352, 8.444], [7.682, 3.32, 1.196], [1.476, 10.955, 10.224], [0.742, 9.417, 2.028], [6.046, 1.388, 0.635], [5.596, 8.688, 3.144], [1.1, 5.499, 4.394], [1.718, 7.911, 10.81], [1.177, 5.015, 7.046], [7.578, 8.21, 6.675], [7.694, 6.156, 5.187], [5.837, 4.401, 10.548], [2.042, 2.581, 10.471], [10.473, 1.618, 3.603], [1.939, 0.931, 2.374], [5.311, 9.363, 7.565], [8.129, 2.128, 8.176], [5.878, 4.211, 5.366], [8.089, 10.49, 0.529], [4.261, 4.698, 8.384], [5.472, 9.786, 0.677], [6.764, 0.048, 2.747], [5.578, 6.909, 8.657], [6.959, 4.512, 8.18], [3.576, 10.88, 6.35], [6.741, 0.132, 9.247], [7.641, 8.435, 9.472], [8.174, 5.983, 1.653], [7.958, 4.066, 3.634], [4.182, 6.418, 6.446], [4.587, 6.121, 3.881], [3.13, 5.145, 2.066], [5.903, 10.205, 5.123], [2.912, 6.991, 8.756], [4.053, 2.958, 1.157], [5.51, 2.467, 8.856], [9.367, 8.231, 4.725], [1.15, 3.68, 2.0], [0.917, 6.811, 2.073], [1.387, 0.846, 5.442], [0.407, 3.186, 5.461], [0.317, 6.555, 9.157], [10.775, 1.681, 0.605], [9.802, 6.705, 6.818], [1.304, 9.536, 6.99], [0.05, 1.921, 8.905], [5.838, 4.564, 2.212], [9.428, 10.551, 8.826]], "Si": [[4.634, 5.706, 2.334], [6.572, 1.382, 8.332], [2.059, 10.367, 5.869], [8.667, 7.329, 5.835], [5.626, 4.081, 9.019], [5.142, 10.564, 6.529], [0.883, 1.47, 10.264], [1.441, 4.423, 5.56], [1.769, 6.561, 9.868], [1.559, 8.164, 1.456], [7.414, 4.563, 5.085], [7.547, 4.633, 2.137], [6.598, 10.916, 1.056], [0.014, 1.649, 5.167], [8.303, 3.761, 7.721], [5.528, 10.244, 3.542], [4.215, 6.328, 8.047]]}}, "run_times": ["melt and quench on the learned potential PET-MAD-S 1.6 (with VASP's single points, to correct its pressure), 6 runs (98 to 102 atoms): 5,783 to 8,657 s each on 4 vCPUs (AMD EPYC).", "r²SCAN+rVV10 relaxation in VASP, 6 runs (98 to 102 atoms): 360 to 1,226 s each on 16 vCPUs (AMD EPYC, Intel Xeon).", "r²SCAN response to a field in VASP, 4 runs (98 to 102 atoms): 1,156 to 1,472 s each on 16 vCPUs (AMD EPYC).", "r²SCAN+rVV10 force constants in VASP, 4 runs (98 to 102 atoms): 811 to 1,302 s each on 16 vCPUs (AMD EPYC).", "r²SCAN+rVV10 elastic constants in VASP, 6 runs (98 to 102 atoms): 1,488 to 2,613 s each on 16 vCPUs (AMD EPYC, Intel Xeon).", "HSE06 levels in VASP, 4 runs (98 to 102 atoms): 139 to 195 s each on 16 vCPUs (AMD EPYC, Intel Xeon).", "r²SCAN optical spectrum in VASP, 4 runs (98 to 102 atoms): 552 to 976 s each on 16 vCPUs (AMD EPYC, Intel Xeon)."]}